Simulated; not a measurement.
{"formula": "Ca2GeSe4", "space_group": "Ama2", "property": "effective masses", "method": {"name": "r²SCAN+rVV10 without spin–orbit coupling or phonons, as the bare bands' conductivity masses, averaged over each edge's carriers at 300 K", "program": "The DFT code and BoltzTraP2 26.3.1", "known_error": "In our tests against HSE06 with spin–orbit coupling, r²SCAN's mean masses were 8% off for the electrons of 12 semiconductors and 13% off for the holes of nine, which were mostly too light."}, "notes": ["A carrier's mass is the harmonic mean over directions.", "The distance to the next band is the least at one k-point, among the states within 0.1 eV of the edge.", "Coordinates of k are in the reciprocal axes of the conventional cell.", "The remaining notes are on the crystal's structure and ground state.", "The gap in r²SCAN+rVV10 is typically 20 to 30% too narrow, by our tests."], "caution": "The crystal's structure or ground state is in some doubt; see the notes after the results.", "structure": {"cell": {"a": 9.97, "b": 10.249, "c": 7.142}, "sites": [["Ca", "4a", 0, 0, 0], ["Ca", "4b", 0.25, 0.1949, 0.4477], ["Ge", "4b", 0.25, 0.2731, 0.9648], ["Se", "4b", 0.25, 0.0698, 0.8041], ["Se", "4b", 0.25, 0.4369, 0.7331], ["Se", "8c", 0.0573, 0.2752, 0.1547]], "relaxed_in": "r²SCAN+rVV10", "starting_structure": "a calculated one from the Alexandria database"}, "values": {"electron_mass_mₑ": 0.45, "electron_masses_by_direction_mₑ": {"along c": 0.39, "along a": 0.46, "along b": 0.55}, "electron_density_of_states_mass_mₑ": 0.44, "effective_density_of_conduction_states_at_300_K_per_cm3": 7.4e+18, "conduction_bottom_at": "zone-boundary point k = (0, 1, 0)", "distance_to_the_next_conduction_band_eV": 0.72, "hole_mass_mₑ": 1.1, "hole_masses_by_direction_mₑ": {"along a": 0.7, "along b": 1.0, "along c": 4.3}, "hole_density_of_states_mass_mₑ": 1.8, "effective_density_of_valence_states_at_300_K_per_cm3": 6.3e+19, "valence_top_at": "zone-boundary point k = (0, 1, 0)", "distance_to_the_next_valence_band_eV": 0.0}, "ground_state": {"method": "r²SCAN+rVV10", "program": "dft", "energy_above_hull_meV_per_atom": 36, "magnetic_order": "none"}, "notes_on_the_results": {"notes": ["The remaining notes are on the crystal's structure and ground state.", "Another structure of this formula, one built by analogy with a form of Ca₂SiSe₄, in space group Pnma, lies 17 meV per atom below the crystal."]}, "run_times": {"this_property": ["r²SCAN+rVV10 single point with band energies, 6 runs (14 atoms, 32 k-points): from 6 s (bands at 32 k-points) to 71 s (bands at 320 k-points) on 16 vCPUs, summing to 3.8 min.", "r²SCAN+rVV10 single point with band energies (14 atoms, 32 k-points, bands at 1 k-point): 20 s on 4 vCPUs (Intel Xeon).", "BoltzTraP2, band interpolation and Boltzmann transport (14 atoms, 5 bands, 467 irreducible k-points): 15 s on 4 vCPUs (AMD EPYC).", "Together these used 64 vCPU-minutes."]}}